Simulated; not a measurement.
{"formula": "Na2Mn2TaSe6", "space_group": "C2/m", "property": "electric field gradients and quadrupole couplings", "method": {"name": "r²SCAN", "program": "dft", "known_error": "In our tests on 74 crystals, none a known magnet or with a U, 83 quadrupole couplings lay typically 10% from the measured ones, but small ones can be far off, and in four salts with nearly degenerate d orbitals Fe's Mössbauer splittings were mostly 1.6 to 3 times too large."}, "notes": ["The gradients are for atoms at rest. Vzz is the tensor's principal value of largest size. A coupling is the size of eQVzz/h, for the isotope's tabulated quadrupole moment Q (Stone, IAEA, INDC(NDS)-0833, 2021). A site's number counts its element's sites in the structure's order.", "Spin–orbit coupling is left out, which can move the gradients at and beside Ta. In our tests it moved some heavy elements' by next to nothing, and Bi's in Bi₂Se₃ by over half.", "The remaining notes are on the crystal's structure and ground state.", "r²SCAN can give a metal moments that are too large, or that the real one lacks, and can choose the wrong order."], "caution": "Some of these results are doubtful; see the notes after them.", "structure": {"cell": {"a": 6.688, "b": 11.063, "c": 7.392, "beta": 108.69}, "sites": [["Na", "4g", 0, 0.1683, 0], ["Mn", "4h", 0, 0.3322, 0.5], ["Ta", "2c", 0, 0, 0.5], ["Se", "4i", 0.2589, 0, 0.2962], ["Se", "8j", 0.2286, 0.1631, 0.7141]], "relaxed_in": "r²SCAN", "starting_structure": "a calculated one from the Alexandria database"}, "values": {"sites": {"Na": {"Vzz_1e21_V_per_m2": -0.33, "asymmetry": 0.38, "Vzz_axis": "at 51° to its shortest bond (to Se)", "isotope": "23Na", "quadrupole_coupling_size_MHz": 0.84, "highest_NQR_line_MHz": 0.43}, "Mn": {"Vzz_1e21_V_per_m2": 1.32, "asymmetry": 0.45, "isotope": "55Mn", "quadrupole_coupling_size_MHz": 10.5, "highest_NQR_line_MHz": 3.04}, "Ta": {"Vzz_1e21_V_per_m2": 7.26, "asymmetry": 0.78, "isotope": "181Ta", "quadrupole_coupling_size_MHz": 557, "highest_NQR_line_MHz": 112}, "Se1": {"Vzz_1e21_V_per_m2": -4.44, "asymmetry": 0.21}, "Se2": {"Vzz_1e21_V_per_m2": 6.8, "asymmetry": 0.46}}}, "ground_state": {"method": "r²SCAN", "program": "dft", "energy_above_hull_meV_per_atom": 24, "magnetic_order": "antiferromagnetic"}, "notes_on_the_results": {"notes": ["At Mn, Ta, Se1 and Se2, a coarser mesh of k-points may change the gradient by up to a quarter, or by 0.04 × 10²¹ V/m² where it is small.", "The gradients are those of the magnetic state, whose order, uneven filling of the orbitals or slight distortion can give a site a gradient or an asymmetry that the structure's symmetry forbids. Where it makes a site's atoms differ, the largest is given. Vzz runs from +6.53 to +6.80 at Se2. An NQR line leaves out the hyperfine field of that order, which would split it.", "The remaining notes are on the crystal's structure and ground state.", "In its magnetic order, a distortion strains the crystal by up to 0.3% and shifts atoms by up to 0.01 Å, which is averaged out in the structure that is given.", "The ground state's bands, in r²SCAN, touch or overlap only slightly, and that functional can close a real gap."]}, "run_times": {"this_property": ["r²SCAN single point with electric field gradients, 2 runs (22 atoms, spin-polarised): 3.3 min (192 k-points) and 8.6 min (400 k-points) on 16 vCPUs (Intel Xeon)."]}}